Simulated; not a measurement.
{"formula": "FePtO4", "space_group": "Cmmm", "property": "band gap", "method": {"name": "HSE06, without phonons or spin–orbit coupling", "program": "dft", "known_error": "In our tests HSE06 left no gap in two magnets that are measured to have one of about 1 eV or more."}, "notes": ["The calculation keeps the crystal's symmetry, so it could miss a gap that needs orbitals or charges to order, or atoms to pair.", "Spin–orbit coupling, which is left out, can open a gap in a partly filled 4d or 5d shell.", "The remaining notes are on the crystal's structure and ground state.", "r²SCAN+U can choose the wrong magnetic order, or give one to a crystal that really has none."], "caution": "The crystal's structure or ground state is in some doubt; see the notes after the results.", "values": {"band_gap_eV": 0.0, "sizes_of_the_largest_moments_within_atomic_spheres_μB": {"Fe": 3.9, "Pt": 0.2, "O": 0.18}}, "structure": {"cell": {"a": 6.368, "b": 6.589, "c": 3.065}, "sites": [["Fe", "2a", 0, 0, 0], ["Pt", "2c", 0.5, 0, 0.5], ["O", "4h", 0.1928, 0, 0.5], ["O", "4i", 0, 0.3096, 0]], "relaxed_in": "r²SCAN+U (U = 2.5 eV on Fe)", "starting_structure": "a calculated one, made by putting other elements into a structure from the Materials Project or the Crystallography Open Database and relaxing it with the learned potential PET-OMat"}, "ground_state": {"method": "r²SCAN+U", "program": "dft", "energy_above_hull_meV_per_atom": 21, "band_gap_eV": 0.0, "band_gap_with_spin_orbit_eV": 0.0, "magnetic_order": "antiferromagnetic"}, "notes_on_the_results": {"notes": ["The remaining notes are on the crystal's structure and ground state.", "The crystal comes out as a metal with its U, which suits insulators: a U favours moments, and an order of charges or orbitals that would open a gap can be missed."]}, "run_times": {"this_property": ["HSE06 single point with band energies, 2 runs (12 atoms, 108 k-points, bands at 11 k-points, spin-polarised): 6.1 to 6.6 min each on 16 vCPUs.", "PBEsol+U single point, 2 runs (12 atoms, 45 k-points, spin-polarised): 3 to 10 s each on 4 vCPUs.", "PBEsol+U search for the lowest filling of the orbitals (12 atoms, 45 k-points, spin-polarised, light settings): 11 s on 4 vCPUs (Intel Xeon 6975P-C).", "Together these used 3.4 vCPU-hours."]}}